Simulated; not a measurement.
{"formula": "C16H10CdN6S2", "space_group": "P-1", "property": "band gap", "method": {"name": "HSE06, without phonons or spin–orbit coupling, but for the values that name the coupling", "program": "dft", "known_error": "In our tests on 150 semiconductors to which it gave 1 to 4 eV, HSE06 missed the measured gap by 0.3 eV on average, and was up to about 1 eV too narrow in ionic ones."}, "notes": ["Coordinates of k are in the reciprocal axes of the conventional cell."], "values": {"band_gap_eV": 3.24, "gap_type": "indirect", "valence_top_at": "zone-boundary point k = (0, 0.5, 0)", "conduction_bottom_at": "zone-boundary point k = (0.5, 0, 0.5)", "least_direct_gap_eV": 3.33, "least_direct_gap_at": "zone-boundary point k = (0, 0.5, 0)", "band_gap_with_spin_orbit_eV": 3.23}, "structure": {"cell": {"a": 5.862, "b": 7.408, "c": 9.184, "alpha": 89.78, "beta": 74.81, "gamma": 87.78}, "sites": [["Cd", "1a", 0, 0, 0], ["C", "2i", 0.0772, 0.2332, 0.4661], ["C", "2i", 0.1335, 0.7229, 0.4276], ["C", "2i", 0.1524, 0.7933, 0.2829], ["C", "2i", 0.2472, 0.1276, 0.5106], ["C", "2i", 0.3229, 0.6111, 0.4637], ["C", "2i", 0.3277, 0.5859, 0.6142], ["C", "2i", 0.4643, 0.2173, 0.0698], ["C", "2i", 0.4988, 0.5236, 0.3501], ["N", "2i", 0.0191, 0.1079, 0.7525], ["N", "2i", 0.2213, 0.0675, 0.6504], ["N", "2i", 0.3578, 0.8489, 0.9162], ["H", "2i", 0.1123, 0.2793, 0.3506], ["H", "2i", 0.1994, 0.656, 0.7048], ["H", "2i", 0.3112, 0.7723, 0.192], ["H", "2i", 0.4137, 0.0892, 0.4302], ["H", "2i", 0.4986, 0.5368, 0.2327], ["S", "2i", 0.2192, 0.3138, 0.049]], "relaxed_in": "r²SCAN+rVV10", "starting_structure": "a measured one from the Crystallography Open Database"}, "ground_state": {"method": "r²SCAN+rVV10", "program": "dft", "energy_above_hull_meV_per_atom": 286, "band_gap_eV": 2.45, "magnetic_order": "none"}, "notes_on_the_results": {"notes": ["The gap with spin–orbit coupling is HSE06's, less the 0.01 eV that the coupling takes from the gap in r²SCAN on this structure."]}, "run_times": {"this_property": ["HSE06 single point with band energies (35 atoms, 32 k-points, bands at 6 k-points): 38 s on 32 vCPUs (AMD EPYC).", "r²SCAN single point, 2 runs (35 atoms): 5 s (32 k-points) and 15 s (112 k-points) on 16 vCPUs (AMD EPYC).", "r²SCAN single point with band energies, 3 runs (35 atoms, 32 k-points): from 7 s (bands at 15 k-points) to 15 s (bands at 106 k-points) on 16 vCPUs (AMD EPYC), summing to 32 s.", "r²SCAN+SOC single point with band energies (35 atoms, 32 k-points, with a search for the band edges over many further k-points): 31 s on 16 vCPUs (AMD EPYC).", "Together these used 42 vCPU-minutes.", "Of these, the runs added for a study of the band edges with spin–orbit coupling (methods run: r²SCAN, r²SCAN+SOC) used 22 vCPU-minutes.", "A calculation may also rest on runs that weren't added for it."]}}